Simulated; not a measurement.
{"property": "cleavage", "host": "Be", "host_structure": "hcp", "plane": "(1 0 -1 0)", "series": ["The cleavage of hcp Be", "The cleavage of hcp crystals on (1 0 -1 0)"], "definition": "The work of separation is the energy to part the crystal at a cut, per unit area, and so is the sum of the two new faces' energies. The rigid one moves the two sides apart with no atom relaxed, and the traction is its slope with the opening. The cut is the one with the lowest relaxed work that was found in the plane's own cell, and the lowest work also counts any wider cell that was searched. Griffith's toughness is the stress intensity at which a sharp mode-I crack on this plane releases the lowest work, by anisotropic elasticity in plane strain. It is given as a range over the directions of the crack's front. It leaves out lattice trapping and plastic flow, so a ductile metal's real toughness is far higher. The z axis is the plane's normal, so a slab's upper face is (1 0 -1 0).", "method": "r²SCAN in VASP 6.6.1 (a patched build), on 16 atoms that are 15.7 Å thick, in a cell of 2.26 × 3.57 Å, with about 12.5 Å of vacuum once they're apart. The learned potential PET-MAD ranked 3 cuts of the plane's own cell, and searched the lowest for other forms, in 36 relaxations from shakes and bursts of heat. It searched 3 doubled cells and the 2×2 one likewise, for reconstructions and stepped cuts, in 570 more. r²SCAN then relaxed the starts that are listed, and every value and structure here is DFT's. No atom was added or removed, and a reconstruction of a longer period would be missed. Proposed forms in which a layer peels off, or a whole dense plane of a clean face slides onto other sites, were left out, since in a metastable crystal they begin another phase. The slab's middle, with 4 of its atoms, was held as in the crystal. The rest was relaxed on 242 k-points, and the energy is on 648 k-points, with Methfessel–Paxton smearing of 0.4 eV and, where its faces differ, a dipole correction. A relaxation had that only if the slab has a gap and its two vacuum levels differ by over 1 eV. The closed cell has the same points in the plane, and its cut was opened by lengthening its third vector, with fewer points along that as it opens, which can move the curve's tail by up to 3% of the work. All values are from plane waves to 600 eV and the PAW dataset Be. Stresses were corrected for the basis's Pulay stress. The clean cells were run without spin. PBEsol, RPBE and r²SCAN+rVV10 repeated the key energies, and the traction at r²SCAN's peak, as single points on its structures, strained to their own lattices, but for r²SCAN+rVV10, which is on r²SCAN's. The other functionals had the starting moments of r²SCAN's magnetic states, and tried no others. Bader's charges aren't given, since this crystal's density seems to have maxima between its atoms, each of which critic2 gives to one neighbour by chance. Neighbours are listed out to 2.70 Å, or to 1.22 times the nearest one's distance if that is more, and gaps are those on the k-mesh. There is no spin–orbit coupling, zero-point motion or temperature.", "known_errors": "The main method missed its check against published measurements, most of them taken from abstracts or at second hand: Griffith's toughness was off by 64% (1.3 MPa√m) at the median of 12 measured planes of metallic crystals, and too low in 9, as plastic flow adds to the real one, and the order was right in 60% of the pairs whose measurements differ by over 30%. The plane of lowest toughness was one that is seen to cleave most readily in 36 of 47 crystals. In a sample of planes, a finer k-mesh or a thicker slab moved the work by under 1%, but by 3% where a face reconstructs deeply. Single points in a second code, our DFT code, on the same structures gave most works within 2%, and all within about 4%. With dispersion a slab still attracts its images: twice the vacuum raised such functionals' works by up to 0.013 J/m², which is 3% of a layered crystal's. A harder search of the wider cells was then added wherever a wider form competes, except in metallic elements, but such a plane may have a still lower one. The traction is that of the cut of the lowest rigid work, and on the learned potential another cut's peak is over 10% lower in 4% of planes.", "rigid_work_of_separation_J_per_m2": {"r2SCAN": 4.1, "PBEsol": 4.33, "RPBE": 3.69, "r2SCAN+rVV10": 4.46}, "relaxed_work_of_separation_J_per_m2": {"r2SCAN": 3.92, "PBEsol": 4.19, "RPBE": 3.53, "r2SCAN+rVV10": 4.29}, "agreement_on_the_lowest_work": "The methods span 0.76 J/m², or 19% of their mean size.", "peak_traction_GPa": {"r2SCAN": 34.7, "PBEsol": 34.0, "RPBE": 31.4, "r2SCAN+rVV10": 35.1}, "agreement_on_the_traction": "The methods span 3.7 GPa, or 11% of their mean size.", "opening_at_the_peak_r2SCAN_ang": 0.54, "Griffith_toughness_r2SCAN_MPa_sqrt_m": [1.12, 1.16], "stiffness_along_the_normal_r2SCAN_GPa": 325, "cut": {"bonds_broken_in_the_cell": "2 Be–Be of 2.21 Å, 4 Be–Be of 2.26 Å", "outermost_atoms": "1 Be on both faces", "gap_between_its_atomic_planes_ang": 1.31, "bonds_broken_per_nm2": 74.3, "rigid_work_per_broken_bond_r2SCAN_eV": 0.34}, "perfect_crystal_r2SCAN": {"space_group": "P6_3/mmc (194)", "conventional_cell_to_which_the_indices_refer": {"a_ang": 2.263, "c_ang": 3.57, "gamma": 120.0}, "atoms": [{"element": "Be", "neighbours_ang": "6 Be at 2.212, 6 Be at 2.263"}]}, "rigid_opening_r2SCAN": {"columns": ["opening_ang", "energy_J_per_m2", "traction_GPa"], "rows": ["0 | 0.0 | -0.1", "0.15 | 0.153 | 19.0", "0.3 | 0.528 | 29.7", "0.45 | 1.013 | 34.2", "0.54 | 1.323 | 34.7", "0.6 | 1.531 | 34.5", "0.8 | 2.188 | 31.2", "1.05 | 2.868 | 22.0", "1.4 | 3.422 | 10.5", "1.9 | 3.752 | 4.14", "2.6 | 3.945 | 1.84", "3.6 | 4.058 | 0.61", "apart | 4.098 | –"]}, "starts_on_the_coarser_mesh_r2SCAN": [{"start": "the rigid cut", "work_J_per_m2": 3.92, "ended": "as the one given"}, {"start": "a shake of the best", "work_J_per_m2": 3.92}], "relaxed_slab_r2SCAN": {"work_function_eV": 4.52, "outermost_atoms_of_either_face": [{"element": "Be", "depth_ang": 0.0, "moved_outwards_ang": -0.15, "moved_sideways_ang": 0.0, "neighbours_ang": "4 Be at 2.169, 2 Be at 2.200, 2 Be at 2.263"}, {"element": "Be", "depth_ang": 0.49, "moved_outwards_ang": 0.02, "moved_sideways_ang": 0.0, "neighbours_ang": "4 Be at 2.169, 2 Be at 2.252, 4 Be at 2.265"}, {"element": "Be", "depth_ang": 1.89, "moved_outwards_ang": -0.07, "moved_sideways_ang": 0.0, "neighbours_ang": "4 Be at 2.184, 2 Be at 2.200, 2 Be at 2.226, 4 Be at 2.265"}, {"element": "Be", "depth_ang": 2.44, "moved_outwards_ang": 0.03, "moved_sideways_ang": 0.0, "neighbours_ang": "4 Be at 2.184, 4 Be at 2.250, 4 Be at 2.267"}], "structure": {"cell_ang": [[2.263, 0.0, 0.0], [0.0, 3.57, 0.0], [0.0, 0.0, 26.9]], "atoms_ang": ["Be 0.000 -0.892 6.399", "Be 1.132 -2.677 6.887", "Be 1.132 -0.892 8.285", "Be 2.263 -2.677 8.835", "Be 2.263 -0.892 10.202", "Be 3.395 -2.677 10.803", "Be 3.395 -0.892 12.130", "Be 4.526 -2.677 12.783", "Be 4.526 -0.892 14.089", "Be 5.658 -2.677 14.743", "Be 5.658 -0.892 16.069", "Be 6.789 -2.677 16.670", "Be 6.789 -0.892 18.038", "Be 7.921 -2.677 18.588", "Be 7.921 -0.892 19.985", "Be 9.052 -2.677 20.474"]}}, "run_times": ["r²SCAN relaxation of the crystal, in VASP (2 atoms): 192 s on 16 vCPUs (AMD EPYC).", "a search of cuts and their faces on the learned potential PET-MAD (16 atoms): 101 s on 16 vCPUs (AMD EPYC).", "r²SCAN relaxation of a slab, in VASP (16 atoms): 257 s on 16 vCPUs (AMD EPYC).", "r²SCAN relaxation of a slab, from a shake, in VASP (16 atoms): 410 s on 16 vCPUs (AMD EPYC).", "r²SCAN single point of the closed cell, in VASP (16 atoms): 262 s on 16 vCPUs (AMD EPYC).", "r²SCAN single point of a slab, in VASP, 2 runs (16 atoms): 157 to 299 s each on 16 vCPUs (AMD EPYC).", "r²SCAN single point of a partly opened cut, in VASP, 11 runs (16 atoms): 213 to 480 s each on 16 vCPUs (AMD EPYC, Intel Xeon).", "PBEsol relaxation of the crystal, in VASP (2 atoms): 51 s on 16 vCPUs (Intel Xeon).", "PBEsol single point of the closed cell, in VASP (16 atoms): 103 s on 16 vCPUs (Intel Xeon).", "PBEsol single point of a slab, in VASP, 2 runs (16 atoms): 128 to 132 s each on 16 vCPUs (AMD EPYC, Intel Xeon).", "PBEsol single point of a partly opened cut, in VASP (16 atoms): 165 s on 16 vCPUs (AMD EPYC).", "RPBE relaxation of the crystal, in VASP (2 atoms): 50 s on 16 vCPUs (AMD EPYC).", "RPBE single point of the closed cell, in VASP (16 atoms): 138 s on 16 vCPUs (AMD EPYC).", "RPBE single point of a slab, in VASP, 2 runs (16 atoms): 113 to 127 s each on 16 vCPUs (AMD EPYC).", "RPBE single point of a partly opened cut, in VASP (16 atoms): 179 s on 16 vCPUs (AMD EPYC).", "r²SCAN+rVV10 single point of the closed cell, in VASP (16 atoms): 228 s on 16 vCPUs (Intel Xeon).", "r²SCAN+rVV10 single point of a slab, in VASP, 2 runs (16 atoms): 189 to 208 s each on 16 vCPUs (Intel Xeon).", "r²SCAN+rVV10 single point of a partly opened cut, in VASP (16 atoms): 323 s on 16 vCPUs (AMD EPYC).", "a search of faces in a wider cell on the learned potential PET-MAD, 4 runs (32 to 64 atoms): 330 to 1,013 s each on 16 vCPUs (AMD EPYC, Intel Xeon).", "r²SCAN phonons and stiffness of the unstrained crystal, in VASP (36 atoms): 1,827 s on 32 vCPUs (AMD EPYC)."]}